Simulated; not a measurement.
{"formula": "AgIn2AsS2", "space_group": "I-4m2", "property": "point defect", "of": {"defect": "In on Ag's site"}, "method": {"name": "r²SCAN+rVV10 supercell at one k-point, searched from several starting structures in PBEsol, corrected for its size, and set against HSE06's band edges", "program": "VASP 6.6.1, with our DFT code for the band edges and the permittivity, and pydefect 0.10.1 for the correction"}, "notes": ["The remaining notes are on the crystal's structure and ground state.", "r²SCAN+rVV10 puts Cu's and Ag's filled d levels too high, so such a compound's gap is typically 0.6 to 1.1 eV too narrow, and can close."], "caution": "Some of these results are doubtful; see the notes after them.", "values": {"host_band_gap_eV": 0.8, "stable_charges": [2, 1, 0], "further_charges_may_be_stable": true, "transition_levels": [{"charges": "+2/+1", "above_valence_band_eV": 0.76, "below_conduction_band_eV": 0.04, "kind": "shallow donor"}, {"charges": "+1/0", "above_valence_band_eV": 0.79, "below_conduction_band_eV": 0.01, "kind": "shallow donor"}], "formation_energy_with_fermi_level_at_valence_band_top_eV": {"+2": -1.02, "+1": -0.26, "0": 0.53}, "formation_energy_with_fermi_level_in_mid_gap_eV": -0.22, "growth_for_these_energies": {"favours_the_defect": "most", "chemical_potentials_from_elements_at_0_K_eV": {"In": -0.72, "Ag": 0.0}, "in_equilibrium_with": ["the phases into which the crystal would decompose, in its place", "elemental Ag", "elemental As", "solid InAs from the Materials Project"]}}, "structure": {"cell": {"a": 4.153, "c": 17.762}, "sites": [["Ag", "2a", 0, 0, 0], ["In", "4e", 0, 0, 0.3378], ["As", "2c", 0, 0.5, 0.25], ["S", "4f", 0, 0.5, 0.5826]], "relaxed_in": "r²SCAN+rVV10", "starting_structure": "a calculated one, made by putting other elements into a structure from the Materials Project or the Crystallography Open Database and relaxing it with the learned potential PET-OMat"}, "ground_state": {"method": "r²SCAN+rVV10", "program": "our DFT code", "energy_above_hull_meV_per_atom": 54, "magnetic_order": "none"}, "notes_on_the_results": {"notes": ["Charges from +2 to 0 were calculated, in a supercell of 54 atoms whose images lie 12.5 Å apart. There, at one mean-value k-point, away from Γ, VASP relaxed ten defect structures with PBEsol, and then, with r²SCAN+rVV10, the best at each charge that the defect held. A relaxation stops, often at its first step in the second functional, once it is predicted to gain under 4 meV more in the first or 8 meV in the second, and that gain is counted. One that runs out of steps may have up to 50 meV left. The size correction (after Kumagai and Oba) uses a static permittivity of 9.9 to 12.2 by axis, from our DFT code's perturbation theory with r²SCAN. That functional gives this crystal a direct gap of only 0.28 eV, so the permittivity is a rough one, from a coarse k-mesh that avoids the points of high symmetry.", "Aligned by the mean electrostatic potential, HSE06's valence-band top lies 0.35 eV below r²SCAN+rVV10's, and its conduction-band bottom 0.22 eV above r²SCAN+rVV10's, whose gap is 0.23 eV with the supercell's settings. Unless it is said below, a deep level stays put while those edges move, so its depth changes by that edge's shift.", "The level (+2/+1) is shallow: no deeper state of its electron was found by a search that began in PBEsol, and a hydrogen-like model with a calculated band mass of 0.093 free-electron masses binds it by roughly 0.039 eV. The level (+1/0) is shallow: no deeper state of its electron was found by a search that began in PBEsol, and a hydrogen-like model with a calculated band mass of 0.093 free-electron masses binds it by under 0.01 eV.", "At a charge of +2, it has 4 S at 2.48 Å, where Ag had 4 S at 2.54 Å.", "These energies put the crystal 54 meV per atom above its competing phases of other formulas, so it is taken as level with them, which narrows the chemical potentials' range or fixes them.", "No run was made at a negative charge, since the search stops where PBEsol shows no level of the defect's own for more electrons, so such a state isn't ruled out.", "With the Fermi level less than 0.51 eV above the valence-band top its energy is below zero, so it would form until it had pushed the Fermi level back. No growth is in equilibrium with so unstable a crystal. Its own atoms' chemical potentials are on average 0.05 eV higher than those that are used, and one element's may be many times that, which would shift the formation energies, but not the levels.", "With so narrow a gap in r²SCAN the bands are far from parabolic, so the band mass is rough, and so is a shallow level's depth. Only the nearest neighbours are listed, so longer bonds may be left out."], "on_the_method": {"known_error": "This sort of defect wasn't checked systematically, but donors' levels deeper than 0.1 eV were 0.4 eV from measured ones on average, and anion vacancies' 0.6 eV; formation energies were 0.5 eV off for Schottky and Frenkel pairs, nearly all in halides, and a like calculation of neutral oxygen vacancies was 0.8 eV off."}}, "run_times": {"this_property": ["Our DFT code, r²SCAN single point, 2 runs (6 atoms): 6 s (64 k-points) and 10 s (243 k-points) on 4 vCPUs (Intel Xeon).", "Our DFT code, r²SCAN single point with band energies, 3 runs (6 atoms, 144 k-points): from 9 s (bands at 3 k-points) to 32 s (bands at 87 k-points) on 4 vCPUs, summing to 57 s.", "Our DFT code, HSE06 single point, 2 runs (6 atoms, 147 k-points): 35 to 60 s each on 16 vCPUs (AMD EPYC).", "Our DFT code, HSE06 single point with band energies (6 atoms, 147 k-points, bands at 3 k-points): 84 s on 16 vCPUs (AMD EPYC).", "Our DFT code, r²SCAN single point with band energies (6 atoms, 147 k-points, bands at 4 k-points): 7 s on 4 vCPUs (AMD EPYC).", "Our DFT code, r²SCAN DFPT permittivity and Born charges with their ground state (6 atoms, 64 k-points): 3.4 min on 4 vCPUs (AMD EPYC).", "Our DFT code, r²SCAN DFPT Γ-point phonons with their ground state (6 atoms, 64 k-points): 12 min on 4 vCPUs (AMD EPYC).", "pydefect, finite-size charge corrections, 9 runs: 2 to 3 s each on 4 vCPUs (AMD EPYC), summing to 22 s.", "Its runs, timed or not, include those on the perfect crystal, and any on an element, but not those behind its hull of competing phases."]}}